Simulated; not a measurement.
{"formula": "NaP15", "space_group": "P-1", "property": "point defect", "of": {"defect": "P vacancy", "site": ["P", "2i", 0.1073, 0.9133, 0.3515]}, "method": {"name": "DD-RSH-CAM supercell at one k-point, with the atoms held where r²SCAN+rVV10 left them after a search in PBEsol, and corrected for its size", "program": "VASP 6.6.1, with our DFT code for the band gap and the permittivities, and pydefect 0.10.1 for the correction"}, "notes": ["The remaining notes are on the crystal's structure and ground state.", "The gap in r²SCAN+rVV10 is typically 20 to 30% too narrow, by our tests."], "caution": "Some of these results are doubtful; see the notes after them.", "values": {"host_band_gap_eV": 2.19, "stable_charges": [1, 0, -1], "further_charges_may_be_stable": true, "transition_levels": [{"charges": "+1/0", "above_valence_band_eV": 1.53, "below_conduction_band_eV": 0.66}, {"charges": "0/-1", "above_valence_band_eV": 1.62, "below_conduction_band_eV": 0.57}]}, "structure": {"cell": {"a": 6.965, "b": 9.101, "c": 11.546, "alpha": 92.58, "beta": 100.03, "gamma": 106.96}, "sites": [["Na", "2i", 0.2109, 0.2113, 0.4985], ["P", "2i", 0.0122, 0.3392, 0.9037], ["P", "2i", 0.0221, 0.4446, 0.3361], ["P", "2i", 0.0193, 0.9013, 0.1614], ["P", "2i", 0.1073, 0.9133, 0.3515], ["P", "2i", 0.1054, 0.758, 0.7959], ["P", "2i", 0.2147, 0.5945, 0.2312], ["P", "2i", 0.2582, 0.4796, 0.6703], ["P", "2i", 0.2859, 0.8635, 0.6662], ["P", "2i", 0.3074, 0.9883, 0.0942], ["P", "2i", 0.3119, 0.4533, 0.8631], ["P", "2i", 0.3382, 0.6885, 0.9326], ["P", "2i", 0.3487, 0.8082, 0.3556], ["P", "2i", 0.3765, 0.2377, 0.1354], ["P", "2i", 0.4656, 0.0804, 0.7726], ["P", "2i", 0.4937, 0.7152, 0.6716]], "relaxed_in": "r²SCAN+rVV10", "starting_structure": "a calculated one from the Materials Project"}, "ground_state": {"method": "r²SCAN+rVV10", "program": "our DFT code", "energy_above_hull_meV_per_atom": 0, "magnetic_order": "none"}, "notes_on_the_results": {"notes": ["Charges from +3 to −1 were calculated, in a supercell of 64 atoms whose images lie 9.7 Å apart. There, at one mean-value k-point, away from Γ, VASP relaxed 16 defect structures with PBEsol, and then, with r²SCAN+rVV10, the best at each charge that the defect held. A relaxation stops, often at its first step in the second functional, once it is predicted to gain under 4 meV more in the first or 8 meV in the second, and that gain is counted. One that runs out of steps may have up to 50 meV left. The size correction (after Kumagai and Oba) uses a static permittivity of 7.7 to 11.4 by axis. Of three sites it is on the one that is lowest at a charge of +1, by 1.05 and 2.11 eV in PBEsol. Its other charges were started only there, and on another site its levels may differ. Of the 15 sites that P has, only three were calculated.", "VASP then ran DD-RSH-CAM on three of the defect's structures and on the perfect cell, with the atoms held. Those are the states that were stable in r²SCAN or might become so, and the hybrid hasn't tested any other charge. The valence-band top is the perfect cell's highest level, moved by r²SCAN's step from its k-point to the true top, and the gap of 2.2 eV is DD-RSH-CAM's by our DFT code. DD-RSH-CAM's share of exact exchange falls from 100% at short range to 13% at long range, which is the inverse of the crystal's electronic permittivity, and is half way between at 0.4 Å.", "As the Fermi level rises through the gap, the defect's charge seems to go from +1 to 0, then −1. (+1/0) lies 1.53 eV above the valence-band top and 0.66 eV below the conduction-band bottom. (0/−1) lies 1.62 eV above the valence-band top and 0.57 eV below the conduction-band bottom.", "Counting from the valence-band top, the study from r²SCAN+rVV10's energies, in HSE06's gap of 2.0 eV, has (+1/0) at 1.28 eV; (0/−1) at 1.41 eV. That puts (+1/0) 0.76 eV and (0/−1) 0.63 eV below HSE06's conduction-band bottom.", "At a charge of +1, its 2 nearest P (at first 2.16 Å away) move about 0.25 Å inwards, and two P have formed a bond of 2.27 Å. At a charge of 0, with one unpaired electron and 70% of the atoms' spin on two P, its 2 nearest P (at first 2.16 Å away) move about 0.3 Å inwards, and two P have formed a bond of 2.26 Å. At a charge of −1, its 2 nearest P (at first 2.16 Å away) move about 0.05 Å inwards.", "The study in r²SCAN has these doubts, which the hybrid hasn't tested. A separate search, for the crystal's doping limits, found this defect lower, with a formation energy at the valence-band top of 2.50 eV at a charge of −1, though perhaps on another site. So a stable charge or a level may be missing or wrong here.", "The charge 0 is stable by only 0.05 eV, which is within this method's error, so it may not be stable at all."], "on_the_method": {"known_error": "This sort of defect wasn't checked systematically, but donors' levels deeper than 0.1 eV were 0.4 eV from measured ones on average, and anion vacancies' 0.2 eV."}}, "run_times": {"this_property": ["Our DFT code, r²SCAN DFPT permittivity and Born charges with their ground state (32 atoms, 24 k-points, further k-points of its own for the field's response): 4.5 min on 16 vCPUs (Intel Xeon).", "Our DFT code, RPA@r²SCAN dielectric matrix at one q-point with its ground state (32 atoms, 2 k-points, 2,861 empty bands, 100 eV screening cutoff): 5.0 min on 16 vCPUs (Intel Xeon).", "Our DFT code, DD-RSH-CAM single point (32 atoms, 18 k-points): 3.1 min on 32 vCPUs (Intel Xeon).", "Our DFT code, DD-RSH-CAM's screened stand-in single point with band energies (32 atoms, 18 k-points, bands at 4 k-points): 4.5 min on 32 vCPUs (Intel Xeon).", "Our DFT code, r²SCAN single point, 2 runs (32 atoms): 8 s (18 k-points) and 24 s (72 k-points) on 16 vCPUs (AMD EPYC).", "Our DFT code, r²SCAN single point with band energies, 3 runs (32 atoms, 18 k-points): from 15 s (bands at 30 k-points) to 31 s (bands at 96 k-points) on 16 vCPUs (AMD EPYC), summing to 71 s.", "Our DFT code, HSE06 single point with band energies (32 atoms, 18 k-points, bands at 5 k-points): 4.5 min on 32 vCPUs (Intel Xeon).", "Our DFT code, r²SCAN single point with band energies (32 atoms, 30 k-points, bands at 4 k-points): 16 s on 16 vCPUs (Intel Xeon).", "Our DFT code, r²SCAN DFPT Γ-point phonons, permittivity and Born charges with their ground state (32 atoms, 24 k-points, further k-points of its own for the field's response): 4.3 min on 16 vCPUs (Intel Xeon).", "pydefect, finite-size charge corrections, 17 runs: 2 to 3 s each on 4 vCPUs (AMD EPYC), summing to 36 s.", "Its runs, timed or not, include those on the perfect crystal, and the semilocal search for the defect's structures."]}}